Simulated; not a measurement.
{"formula": "CaMg2Ni", "space_group": "Cmcm", "property": "optical response and colour of a metal", "method": {"name": "r²SCAN", "program": "dft", "known_error": "In our tests on 21 metals, its reflectance near 633 nm missed the measured one by 4 percentage points in the median, but by 19 to 28 in copper, TiN and AuAl₂, and in an earlier test by 38 in VN."}, "notes": ["The spectrum is that of independent particles, without local fields or spin–orbit coupling. The free electrons' damping isn't calculated, but taken as 0.1 eV. The transitions between bands are smeared by 0.1 eV, and their lifetimes, which would smooth peaks and dips, are left out.", "A reflectance is a flat surface's at normal incidence, and the colour is that of its mirror reflection in daylight. They and ε are means over polarisations. The film is free-standing and has that mean ε, and the sunlight is AM1.5G. The sphere is far smaller than the wavelength, and a value for a range is a mean over photon energy. The dip is the lowest clear local minimum from 390 to 750 nm, and its place is only rough.", "The lowest plasmon is taken as the first energy at which ε₁ rises through zero with an ε₂ under 2, or under 5 if that zero is sharp. The strongest peak of energy loss can lie far higher. Over 8 eV ε₁ often grazes zero, so the plasmon can be many eV wide, and another zero could have counted. Its energy hasn't been tested against measurement."], "values": {"unscreened_plasma_energy_of_free_electrons_eV": 4.87, "least_unscreened_plasma_energy_over_polarisations_eV": 4.11, "polarisation_of_plasmon_and_onset": "along c", "lowest_plasmon_eV": 10.51, "interband_onset_eV": null, "reflectance_percent": {"450 nm": 69, "550 nm": 68, "633 nm": 66, "650 nm": 65}, "permittivity_at_633_nm": {"ε1": -10, "ε2": 15}, "dip_in_reflectance": {"wavelength_nm": 700, "reflectance_percent": 64}, "interband_ε2": {"0.5 eV": 67, "0.75 eV": 36, "1 eV": 27, "1.25 eV": 24, "1.5 eV": 17, "2 eV": 15, "3 eV": 5.1, "5 eV": 1.9}, "plasmonic_quality_−ε1/ε2_at_633_nm": 0.66, "colour_CIELAB": {"L*": 85, "a*": 0, "b*": -2, "C*": 2}, "sunlight_absorbed_by_an_opaque_piece_percent": 29, "daylight_through_a_10_nm_film_percent": 29, "width_of_hyperbolic_range_eV": 0.0, "absorption_of_a_small_sphere_in_water_um2_per_um3": {"400 to 700 nm": 19, "700 to 1350 nm": 5.3}, "mean_interband_ε2_from_800_to_2500_nm": 31}, "structure": {"cell": {"a": 4.148, "b": 10.489, "c": 8.027}, "sites": [["Ca", "4c", 0, 0.056, 0.25], ["Mg", "8f", 0, 0.3403, 0.0599], ["Ni", "4c", 0, 0.7669, 0.25]], "relaxed_in": "r²SCAN", "starting_structure": "a calculated one from the Alexandria database"}, "ground_state": {"method": "r²SCAN", "program": "dft", "energy_above_hull_meV_per_atom": 43, "magnetic_order": "none"}, "notes_on_the_results": {"notes": ["The free electrons' plasma energy is 4.87 eV (4.6 along a, 4.1 along b and 5.7 along c). The plasmon is given for light polarised along c, where the crystal conducts best. With the transitions between bands, the lowest plasmon lies at 10.51 eV, where that polarisation's ε₁ rises through zero and ε₂, with the free electrons' part, is 0.50.", "Up to 8 eV, the mean ε₂ of the transitions between bands has a local peak of 2.4 at 6.3 eV. For light polarised along c, the ε₂ of the transitions between bands is already over 1 at 0.3 eV, the lowest energy that is looked at, so no onset is given. A clear window, in which it stays under 1 just above the plasmon, is looked for only where the plasmon lies under 5 eV.", "At 633 nm, by axis, ε is −14 + 17i along a, −2.9 + 16i along b and −13 + 12i along c. Depending on the polarisation, it reflects 70% along a, 54% along b and 72% along c, a contrast of 18 points.", "Between 0.5 and 5 eV, a small sphere of it in water absorbs with its most prominent peak at 4.62 eV, where its cross-section for each volume is 196 μm² per μm³ and ε is −2.6 + 1.8i for the polarisation that absorbs most. The sphere's plasmon needs ε₁ near −3.5 and a small ε₂."]}, "run_times": {"this_property": ["r²SCAN single point with independent-particle optics (8 atoms, 432 k-points, 216-point k-mesh for the optics, 120 bands, k·p interpolation between the k-points): 87 s on 4 vCPUs (AMD EPYC)."]}}